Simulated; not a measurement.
{"material": "amorphous Ge₂₁Se₇₉", "family": "selector and phase-change alloys", "design": {"base": "Se", "second": "Ge", "second_percent": 21, "third": null, "third_percent": 0, "fourth": null, "fourth_percent": 0}, "nominal_atomic_percent": {"Ge": 21.0, "Se": 79.0}, "method": "A learned potential (a NEP) cooled 6 melts of about 100 atoms (starting temperature 1200 K) at 0.7 K/ps, under 0.3 GPa, and another, PET-MAD, annealed them. r²SCAN+rVV10 then relaxed each glass's atoms and volume at 0 K. The melts were cooled under a load, which was chosen to bring six trial glasses near their measured densities. So fast a quench leaves more disorder than a real glass has, and the composition may really crystallise or unmix. VASP then calculated the cells in r²SCAN+rVV10 at one k-point, without spin. A cell counts as relaxed if no force is over 0.15 eV/Å. A learned potential proposes how the ions follow a strain or a field, and directions in which it slides are pinned. That can leave one cell's modulus a fifth too high. The moduli are Voigt's averages, an upper bound. Neighbours are counted within 0.4 Å of the sum of their covalent radii but not across four-membered rings, and their means are over the atoms. The mean bond length averages each kind of bond's median. The formation energy is from the elements' crystals and molecules, whose runs had their own cutoff and k-meshes, with no correction. The electrons' responses are plain r²SCAN's. The spectrum is of independent electrons on a finer mesh, with the empty bands raised by HSE06's shift. Tauc's line is fitted where α is 100,000 to 400,000 per cm. The index is at 1550 nm, from that spectrum alone. The index leaves out the defects' absorption, below the Tauc gap or under 0.25 eV in r²SCAN. A nearly gapless cell's index can be a fifth from the others'.", "check_against_measurements": {"summary": "Against measurements on chalcogenide films and glasses, this method's mean error, and its root-mean-square error in a change, were: density 3% low and 4% (32 cases, and 1 with no value); Young's modulus 14% low and 20% (32 cases); index 7% high and 11% (18 cases); dielectric constant κ 4% high and 24% (8 cases, and 2 with no value); Tauc gap 22% low and 29% (27 cases). Over amorphous materials of all sorts, they were 1% high and 2% for 50 bond lengths, and 1% high and 13% for 53 coordination numbers. Between like materials the Tauc gap did no better than predicting no change. There were too few cases to judge dielectric constant κ. No formation energy or thermal conductivity was compared.", "properties": {"density": {"bar": "met", "least_change_taken_as_resolved": "10%"}, "Young's modulus": {"bar": "missed, with an error in a change of 20%, against a bar of 13% and 44% for predicting no change", "least_change_taken_as_resolved": "22%"}, "refractive index": {"bar": "missed, with an error in a change of 11%, against a bar of 3.5% and 22% for predicting no change", "least_change_taken_as_resolved": "13%"}, "mean bond length": {"bar": "missed, with an error in a change of 2.7% among films, against a bar of 2% and 22% for predicting no change", "least_change_taken_as_resolved": "4%"}, "mean coordination number": {"bar": "missed, with an error in a change of 13% (15% among films), against a bar of 10% and 69% for predicting no change", "least_change_taken_as_resolved": "17%"}}, "failed": {"Tauc gap, between like materials": "an error in a change of 29%, against a bar of 9% and 24% for predicting no change"}}, "remarks": ["Tauc's line is fitted to the cells' mean r²SCAN spectrum of independent electrons, raised by that much, where α is 100,000 to 400,000 cm⁻¹."], "density_g_per_cm3": {"mean": 4.176, "standard_error": 0.04, "cells": 6}, "youngs_modulus_gpa": {"mean": 13.738, "standard_error": 1.009, "cells": 6}, "refractive_index": {"mean": 2.457, "standard_error": 0.038, "cells": 4}, "static_dielectric_constant": {"mean": 7.214, "standard_error": 0.096, "cells": 3}, "tauc_gap_ev": {"mean": 1.757, "standard_error": 0.033, "cells": 4}, "mean_coordination": {"mean": 2.417, "standard_error": 0.003, "cells": 6}, "mean_bond_length_angstrom": {"mean": 2.375, "standard_error": 0.001, "cells": 6}, "formation_energy_ev_per_atom": {"mean": -0.104, "standard_error": 0.003, "cells": 6}, "reuss_lower_bound_on_youngs_modulus_gpa": 11.768, "neighbours": {"Ge": {"Se": {"number": 4.0, "median_distance_angstrom": 2.383}}, "Se": {"Ge": {"number": 1.063, "median_distance_angstrom": 2.383}, "Se": {"number": 0.932, "median_distance_angstrom": 2.355}}}, "spectrum": {"note": "Near and below the gap it includes the defect states that so fast a quench leaves.", "photon_energy_ev": [0.8, 1.3, 1.8, 2.3, 2.8, 3.3, 3.8, 4.3, 4.8], "epsilon_2": [0.541, 0.141, 0.226, 1.209, 3.574, 5.489, 6.237, 5.763, 5.399]}, "notes_on_the_results": {"remarks": ["Cell 2 gave no response to a field. Its gap in r²SCAN is under 0.25 eV, which is too narrow for a finite field.", "HSE06's highest filled and lowest empty levels at Γ, which may be a defect's, lie 2.15, 0.32, 1.99, 2.09 eV apart in the cells. It puts the six levels on each side of the gap 0.62 eV further apart, on average, than r²SCAN does.", "The cells' own indices are 2.394, 2.562, 2.418, 2.451, and those cells' mean density is 4.162 g/cm³."]}, "run_times": ["melt and quench on a learned NEP in LAMMPS, and an anneal on PET-MAD-S 1.6, 6 runs (100 atoms): 688 to 731 s each on 4 vCPUs (Intel Xeon).", "r²SCAN+rVV10 relaxation in VASP, 6 runs (100 atoms): 278 to 5,595 s each on 16 vCPUs (AMD EPYC, Intel Xeon).", "r²SCAN response to a field in VASP, 3 runs (100 atoms): 1,172 to 1,188 s each on 16 vCPUs (Intel Xeon).", "r²SCAN+rVV10 force constants in VASP, 3 runs (100 atoms): 581 to 708 s each on 16 vCPUs (AMD EPYC, Intel Xeon).", "r²SCAN+rVV10 elastic constants in VASP, 6 runs (100 atoms): 729 to 1,502 s each on 16 vCPUs (AMD EPYC, Intel Xeon).", "HSE06 levels in VASP, 4 runs (100 atoms): 153 to 1,370 s each on 16 vCPUs (AMD EPYC, Intel Xeon).", "r²SCAN optical spectrum in VASP, 4 runs (100 atoms): 365 to 964 s each on 16 vCPUs (AMD EPYC, Intel Xeon).", "r²SCAN response to a field in VASP, with no result: 179 s on 16 vCPUs (AMD EPYC)."]}